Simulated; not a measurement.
{"property": "core-level binding energies and their shifts (XPS)", "surface": "bare Mo(110)", "species": "TiBr4 (titanium tetrabromide), after a reaction on the surface. It is split into Br2Ti (bonded to the surface's Mo) and 2 × Br (bonded to the surface's Mo). Within the adsorbate 2 Br–Ti bonds opened.", "structure_from": "r²SCAN+rVV10 in our DFT code relaxed it, after a search with a learned potential. That search was for the whole adsorbate and met this product on the way, so other products may lie lower, and the barrier to it wasn't calculated. In that functional it lies at -4.87 eV from the clean slab and the free adsorbate.", "series": ["Core levels of the products of the adsorption of compounds of Ti on bare Mo(110), changing the ligands", "Core levels of the products of the adsorption of the compounds MBr4 on bare Mo(110), changing the central atom M", "Core levels of the products of the adsorption of TiBr4 on the close-packed faces of bare metals, changing the metal", "Core levels of the products of the adsorption of TiBr4 on the metals, nitrides and oxides that meet in selective deposition, changing the surface"], "slab": "The slab was cut from the bulk crystal, with 4 atomic layers. The lowest 2 are held at the bulk's places. Here its cell has 64 Mo, Ti and 4 Br in all, on 1.12 nm², which makes 0.89 of the added species per nm².", "definition": "A binding energy is the energy that takes one electron out of that atom's core shell, with the other electrons relaxed and the nuclei held, as in the main line of an X-ray photoelectron spectrum (XPS). It counts from the Fermi level. For a shift from a gas, the clean face's work function is added. A shift is this line less the other, so that a positive one is a higher binding energy. Its initial-state part is the change in the depth of the shell's Kohn–Sham level without a hole, and its final-state part is the rest, which is negative where the hole is better screened. Satellites, multiplets and vibrations are left out.", "method": "Plane-wave PAW DFT in VASP 6.6.1, in r²SCAN, RPBE and PBEsol, all on that one structure, with a cutoff of 450 eV, real-space projectors, Gaussian smearing of 0.15 eV, a Γ-centred 3×3 mesh, and the Coulomb kernel cut off across the vacuum. The PAW files are Mo_sv, Ti_sv and Br_GW. Each energy is the difference of two self-consistent total energies, with and without the hole (ΔSCF). The hole is spherical and has no spin, and the rest of the core is frozen. The runs have no spin. The electron goes to the Fermi level. Our own classical correction, for a charge and its mirror image with the calculated dipole, takes out the repulsion of the hole's periodic images. Charges are Bader's, from critic2, and count the hole's own. They're only a rough guide to a shift, since a hole makes its atom's basin swell, and the border between two atoms of one element moves easily. So a species' gain of Bader electrons overstates what the hole draws from the slab, most of all where its atom is bonded to the surface. A bond here is a distance within about 0.4 Å of the sum of two covalent radii.", "scale": "The calculation gives only differences, so each functional is made to match one measured line of each element, which no shift depends on: Ti 2p3/2 at 453.8 eV from the Fermi level in titanium (as given by the X-Ray Data Booklet); Br 3d5/2 at 77.36 eV in HBr gas (as given by Beach, 1985); Mo 3d5/2 at 227.9 eV from the Fermi level in molybdenum (as given by the X-Ray Data Booklet).", "known_errors": "Our lab check was on faces of metals, clean and with atoms or small molecules. r²SCAN missed 19 measured shifts of the substrate's own top atoms by 0.07 eV on average, or 20% of their mean size (RPBE by 0.06 eV and PBEsol by 0.06 eV), and by 0.1 at most, and had the right sign in 15 of the 15 of 0.2 eV or more. It missed 34 binding energies by 0.20 eV on average, or 0.05% (RPBE by 0.26 eV and PBEsol by 0.27 eV), and by 0.7 at most. In a change of those from one species or surface to another it missed by 0.29 eV, or 23% of the changes' mean size. That met our own marks. It had no case like this one, with such a species on this sort of substrate, so these values' errors may be larger. A transition metal's own line in a compound is less sure: r²SCAN missed 6 measured shifts of Ti, Cr, Fe and Co between gases by 0.45 eV on average, or 18% (HSE06 by 0.30 eV). The scale of Ti is set in a metallic crystal, and carries over to other materials less well. On such scales r²SCAN's binding energies of gases were off from measurements by -0.1 to +0.1 eV for Sn, -1.2 to -0.3 eV for Ti, -1.1 to -0.3 eV for Cr, +0.3 to +0.4 eV for Fe and +0.2 to +0.9 eV for Co (at most 0.3%), and no other element was tested. A distance between such a line and another element's has that error too, and shifts between like compounds should be surer. On the molecules by which we chose the PAW files, r²SCAN's shifts differed on average from those of all-electron PySCF, whose whole core relaxes, by 0.09 eV for Ti (3%; 3 molecules; 0.10 eV in the final-state part alone), 0.08 eV for Br (3%; 4 molecules; 0.01 eV in the final-state part alone) and 0.17 eV for Mo (3%; 4 molecules; 0.04 eV in the final-state part alone). In tests on Al, Cu or Ru, a line moved by 0.02 eV on average and 0.07 at most with the holes twice as far apart, at the same coverage (6 holes, in PBEsol); by 0.01 eV on average and 0.02 at most with a finer k-mesh (6 holes, in PBEsol); by 0.04 eV on average and 0.14 at most with a cutoff of 600 eV and exact projectors (6 holes, in r²SCAN). At the top of a tall species the holes' distance moved one by 0.11 eV. No thicker slab of a metal was tested. No shift of a surface species from a free molecule was checked against measurements, and such a one also has the error of the face's vacuum level. The lines are for this coverage, and include the field of the species in the other cells. In three PBEsol tests outside metals, a quarter of the coverage moved a line by 0.14 to 0.37 eV, or 14 to 27% of the species' change to the vacuum level. A line also depends on its structure: bonds 0.02 Å shorter moved one molecule's Hf 4f by 0.22 eV.", "substrate": {"about": "Its own lines are of a hole in a supercell of 64 atoms of the bulk crystal, at the slab's calculated lattice. The scales' crystals have lattices of their own, so even a pure metal's line can differ a little from the one that sets its scale.", "binding_energy_eV": {"Mo 3d5/2": {"r²SCAN": 227.9, "RPBE": 227.9, "PBEsol": 227.9}}, "clean_face's_work_function_eV": {"r²SCAN": 4.63, "RPBE": 4.45, "PBEsol": 4.74}, "work_function_with_the_species_in_r²SCAN_eV": 4.22}, "lines": [{"line": "Ti 2p3/2", "atom": "Ti1", "which_is": "Ti in Br4Ti, bonded to 4 Br, and to 4 Mo of the surface", "atoms_like_it_with_itself": 1, "bond_lengths_ang": {"Br": [2.5, 2.52, 3.18, 3.19], "surface Mo": [2.61, 2.61, 2.93, 2.98]}, "height_over_the_clean_face's_outermost_heavy_atom_ang": 2.1, "doubt": "So cases with and without spin compare poorly.", "binding_energy_eV": {"RPBE": 454.18, "PBEsol": 454.18}, "shifts": [{"from": "free TiBr4's Ti bonded to 4 Br", "eV": {"RPBE": -5.12, "PBEsol": -4.84}, "initial-state_part_in_r²SCAN_eV": -2.09, "final-state_part_in_r²SCAN_eV": -3.22}], "in_r²SCAN": {"bader_charge_without_and_with_the_hole_e": [1.26, 0.89], "species'_gain_of_bader_electrons_with_the_hole": 1.29, "correction_for_the_hole's_images_already_included_eV": 0.0}}, {"line": "Br 3d5/2", "atom": "Br2", "which_is": "Br in Br4Ti, bonded to Ti, and to 3 Mo of the surface", "atoms_like_it_with_itself": 2, "bond_lengths_ang": {"Ti": [3.19], "surface Mo": [2.69, 2.7, 2.72]}, "height_over_the_clean_face's_outermost_heavy_atom_ang": 2.1, "binding_energy_eV": {"r²SCAN": 69.88, "RPBE": 69.91, "PBEsol": 69.9}, "shifts": [{"from": "free TiBr4's Br bonded to Ti", "eV": {"r²SCAN": -1.53, "RPBE": -1.59, "PBEsol": -1.4}, "initial-state_part_in_r²SCAN_eV": 0.96, "final-state_part_in_r²SCAN_eV": -2.49}], "in_r²SCAN": {"bader_charge_without_and_with_the_hole_e": [-0.58, -0.1], "species'_gain_of_bader_electrons_with_the_hole": 0.61, "correction_for_the_hole's_images_already_included_eV": 0.0}}, {"line": "Br 3d5/2", "atom": "Br3", "which_is": "Br in Br4Ti, bonded to Ti, and to Mo of the surface", "atoms_like_it_with_itself": 2, "bond_lengths_ang": {"Ti": [2.52], "surface Mo": [2.69]}, "height_over_the_clean_face's_outermost_heavy_atom_ang": 2.8, "binding_energy_eV": {"r²SCAN": 69.35, "RPBE": 69.39, "PBEsol": 69.37}, "shifts": [{"from": "free TiBr4's Br bonded to Ti", "eV": {"r²SCAN": -2.06, "RPBE": -2.12, "PBEsol": -1.94}, "initial-state_part_in_r²SCAN_eV": 0.11, "final-state_part_in_r²SCAN_eV": -2.17}], "in_r²SCAN": {"bader_charge_without_and_with_the_hole_e": [-0.61, -0.05], "species'_gain_of_bader_electrons_with_the_hole": 0.65, "correction_for_the_hole's_images_already_included_eV": -0.01}}, {"line": "Mo 3d5/2", "atom": "Mo4", "which_is": "surface Mo bonded to 10 Mo, and to Ti and Br of the species", "atoms_like_it_with_itself": 4, "bond_lengths_ang": {"Mo": "2.68 to 3.15", "species Ti": [2.61], "species Br": [2.7]}, "height_over_the_clean_face's_outermost_heavy_atom_ang": 0.0, "binding_energy_eV": {"r²SCAN": 227.65, "RPBE": 227.65, "PBEsol": 227.65}, "shifts": [{"from": "the substrate's own line", "eV": {"r²SCAN": -0.24, "RPBE": -0.25, "PBEsol": -0.25}, "initial-state_part_in_r²SCAN_eV": -0.19, "final-state_part_in_r²SCAN_eV": -0.05}], "in_r²SCAN": {"bader_charge_without_and_with_the_hole_e": [-0.02, -0.47], "range_of_the_like_atoms'_initial-state_shifts_from_this_one_eV": [0.0, 0.29], "correction_for_the_hole's_images_already_included_eV": 0.0}}, {"line": "Mo 3d5/2", "atom": "Mo5", "which_is": "surface Mo bonded to 10 Mo, and to Br of the species", "atoms_like_it_with_itself": 4, "bond_lengths_ang": {"Mo": "2.66 to 3.16", "species Br": [2.69]}, "height_over_the_clean_face's_outermost_heavy_atom_ang": 0.0, "binding_energy_eV": {"r²SCAN": 227.72, "RPBE": 227.71, "PBEsol": 227.71}, "shifts": [{"from": "the substrate's own line", "eV": {"r²SCAN": -0.18, "RPBE": -0.19, "PBEsol": -0.18}, "initial-state_part_in_r²SCAN_eV": -0.06, "final-state_part_in_r²SCAN_eV": -0.12}], "in_r²SCAN": {"bader_charge_without_and_with_the_hole_e": [0.1, -0.34], "correction_for_the_hole's_images_already_included_eV": 0.0}}], "agreement_of_the_functionals": {"shifts_whose_sign_they_agree_on": 5, "shifts_whose_sign_they_disagree_on": 0, "their_mean_span": "0.17 eV, or 9% of the shifts' mean size"}, "clean_face's_top_atoms'_binding_energies_in_r²SCAN_eV": ["Mo bonded to 10 Mo, 0.0 Å deep: 227.71", "Mo bonded to 14 Mo, 2.1 Å deep: 228.03"], "structure": {"about": "In Å, with z along the outward normal. The atoms with lines are numbered, and the rest of the species and the slab's nearest atoms follow.", "cell_ang": [[10.891, 0.0, 0.0], [-3.63, 10.268, 0.0], [0.0, 0.0, 20.0]], "atoms": ["Ti1 0.00 0.00 0.00", "Br2 1.34 2.89 0.03", "Br3 -1.98 1.41 0.67", "Mo4 0.94 1.27 -2.09", "Mo5 -0.03 3.89 -2.06", "Br -2.28 -2.22 0.04", "Br 1.95 -1.37 0.76", "Mo -0.88 -1.31 -2.08", "Mo 0.93 5.12 -4.22", "Mo -0.88 2.56 -4.22", "Mo -0.88 6.41 -2.10", "Mo 1.80 -1.27 -1.94", "Mo -2.71 3.83 -2.09", "Mo 1.85 2.58 -4.24", "Mo -1.79 1.26 -2.02", "Mo 0.03 -0.02 -4.28", "Mo -3.67 -1.27 -2.06", "Mo 2.76 3.81 -2.10", "Mo -2.67 -3.87 -2.10", "Mo 3.72 1.22 -2.10", "Mo -1.79 5.12 -4.23", "Mo 2.74 -0.01 -4.22", "Mo 1.82 6.42 -2.12"]}, "run_times": ["the ground state of a slab in VASP, in PBEsol and then RPBE and then r²SCAN (69 atoms): 2,699 s on 16 vCPUs (AMD EPYC).", "a core hole of a slab in VASP, in PBEsol and then RPBE and then r²SCAN, 5 runs (69 atoms): 2,316 to 3,510 s each on 16 vCPUs (AMD EPYC, Intel Xeon)."]}